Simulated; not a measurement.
{"series": "Permittivity and gap: perovskite SrHfO₃ with 1 M for Sr and 1 Na for Sr in 8 formula units, in the lowest arrangement found, stress-free", "what_changes": "M", "about": "These values are gathered from the members' own records, and the series may have further members that aren't given here. A pair of members is compared in the methods that have both. The methods disagree on it if two put it in opposite orders, each by more than any stated margin, and it's otherwise too close to tell if one is within that margin. Signs are counted likewise. A percentage is null where the mean size is within the margin. Agreement between methods doesn't show that they're right.", "quantities": [{"quantity": "1000 over the mean static permittivity", "methods_and_checks": ["DFT in VASP at 0 K, in small ordered cells, from structures that the learned potential PET-MAD proposed. Each functional has its own relaxations. A ferroelectric cell's permittivity is that of one frozen domain. So a dopant or strain that makes it more polar can lower it here, and yet raise it at room temperature, by bringing the Curie point nearer. No such permittivity has a check against measurements. Of the checks against measurements that bear on such cells, r²SCAN+rVV10 passed 2 and missed 1, as the members' records say. It missed the check of changes with doping and alloying. A doped cell is one arrangement in one shape of cell, either of which can decide the sign of a change."], "members": [{"member": "Bi", "note": "By formal charges, its ions' shifts give a polarisation in µC/cm² of 7.7 in r²SCAN+rVV10, 6.9 in PBEsol and 5.2 in the LDA. Its own record lists a doubt.", "r²SCAN+rVV10": 28.7, "PBEsol": 17.5, "LDA": 22.5}, {"member": "La", "note": "By formal charges, its ions' shifts give a polarisation in µC/cm² of 4.5 in r²SCAN+rVV10, 5.3 in PBEsol and 5.7 in the LDA.", "r²SCAN+rVV10": 35.9, "PBEsol": 33.4, "LDA": 35.4}], "agreement": {"margin": 0.5, "all methods": {"on_each_member's_sign": {"agree": 2, "disagree": 0}, "on_each_pair's_order": {"agree": 1, "disagree": 0}}, "PBEsol against r²SCAN+rVV10": {"on_each_member's_sign": {"agree": 2, "disagree": 0}, "on_each_pair's_order": {"agree": 1, "disagree": 0}, "mean_difference": -6.85, "mean_absolute_difference_as_percent_of_the_mean_size": 21.2, "mean_absolute_difference_in_changes_between_members_as_percent_of_their_mean_size": 120.8}, "LDA against r²SCAN+rVV10": {"on_each_member's_sign": {"agree": 2, "disagree": 0}, "on_each_pair's_order": {"agree": 1, "disagree": 0}, "mean_difference": -3.35, "mean_absolute_difference_as_percent_of_the_mean_size": 10.4, "mean_absolute_difference_in_changes_between_members_as_percent_of_their_mean_size": 79.2}}}, {"quantity": "the permittivity between fields of ±1 MV/cm along the most polarisable axis", "methods_and_checks": ["DFT in VASP at 0 K, in small ordered cells, from structures that the learned potential PET-MAD proposed. Each functional has its own relaxations. For such cells it has no check against measurements. A doped cell is one arrangement in one shape of cell, either of which can decide the sign of a change."], "members": [{"member": "Bi", "note": "The field switches it in PBEsol. Its own record lists a doubt.", "r²SCAN+rVV10": 42.4, "PBEsol": 102.0, "LDA": 66.1}, {"member": "La", "r²SCAN+rVV10": 27.9, "PBEsol": 30.2, "LDA": 28.3}], "agreement": {"margin": 1.3, "all methods": {"on_each_member's_sign": {"agree": 2, "disagree": 0}, "on_each_pair's_order": {"agree": 1, "disagree": 0}}, "PBEsol against r²SCAN+rVV10": {"on_each_member's_sign": {"agree": 2, "disagree": 0}, "on_each_pair's_order": {"agree": 1, "disagree": 0}, "mean_difference": 31.0, "mean_absolute_difference_as_percent_of_the_mean_size": 88.1, "mean_absolute_difference_in_changes_between_members_as_percent_of_their_mean_size": 395.2}, "LDA against r²SCAN+rVV10": {"on_each_member's_sign": {"agree": 2, "disagree": 0}, "on_each_pair's_order": {"agree": 1, "disagree": 0}, "mean_difference": 12.0, "mean_absolute_difference_as_percent_of_the_mean_size": 34.3, "mean_absolute_difference_in_changes_between_members_as_percent_of_their_mean_size": 160.7}}}, {"quantity": "the gap, in eV", "methods_and_checks": ["DFT in VASP at 0 K, in small ordered cells, from structures that the learned potential PET-MAD proposed. Each functional has its own relaxations, but for the hybrids and any G₀W₀, which are on the r²SCAN+rVV10 structures. Of the checks against measurements that bear on such cells, HSE06 passed 1 and missed none, as the members' records say. A doped cell is one arrangement in one shape of cell, either of which can decide the sign of a change."], "members": [{"member": "Bi", "note": "Its own record lists a doubt.", "r²SCAN+rVV10": 4.51, "PBEsol": 4.0, "LDA": 3.96, "HSE06": 5.38, "dielectric-dependent hybrid": 5.85}, {"member": "La", "r²SCAN+rVV10": 4.84, "PBEsol": 4.26, "LDA": 4.23, "HSE06": 5.94, "dielectric-dependent hybrid": 6.45}], "agreement": {"margin": 0.02, "all methods": {"on_each_member's_sign": {"agree": 2, "disagree": 0}, "on_each_pair's_order": {"agree": 1, "disagree": 0}}, "PBEsol against r²SCAN+rVV10": {"on_each_member's_sign": {"agree": 2, "disagree": 0}, "on_each_pair's_order": {"agree": 1, "disagree": 0}, "mean_difference": -0.545, "mean_absolute_difference_as_percent_of_the_mean_size": 11.7, "mean_absolute_difference_in_changes_between_members_as_percent_of_their_mean_size": 21.2}, "LDA against r²SCAN+rVV10": {"on_each_member's_sign": {"agree": 2, "disagree": 0}, "on_each_pair's_order": {"agree": 1, "disagree": 0}, "mean_difference": -0.58, "mean_absolute_difference_as_percent_of_the_mean_size": 12.4, "mean_absolute_difference_in_changes_between_members_as_percent_of_their_mean_size": 18.2}, "HSE06 against r²SCAN+rVV10": {"on_each_member's_sign": {"agree": 2, "disagree": 0}, "on_each_pair's_order": {"agree": 1, "disagree": 0}, "mean_difference": 0.985, "mean_absolute_difference_as_percent_of_the_mean_size": 21.1, "mean_absolute_difference_in_changes_between_members_as_percent_of_their_mean_size": 69.7}, "dielectric-dependent hybrid against r²SCAN+rVV10": {"on_each_member's_sign": {"agree": 2, "disagree": 0}, "on_each_pair's_order": {"agree": 1, "disagree": 0}, "mean_difference": 1.48, "mean_absolute_difference_as_percent_of_the_mean_size": 31.6, "mean_absolute_difference_in_changes_between_members_as_percent_of_their_mean_size": 81.8}}}]}